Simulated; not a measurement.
{"material": "amorphous SiO₂/largely crystalline HfO₂ with an oxide layer of 50% Ag and 50% Ge", "family": "dipole layers between amorphous silica and largely crystalline hafnia", "design": {"dopant": "Ag", "codopant": "Ge", "share": 50}, "added_cations_1e14_per_cm2": {"Ag": 3.63, "Ge": 3.63}, "method": "Learned potentials made this structure. NEP89 quenched the two films, and PET-MAD relaxed them, and then, with every mass set to 25 u, melted the middle of the stack at 5000 K, held it at 3200 K for 4.5 ps, cooled it to 1400 K in 9 ps and then to 100 K, and relaxed it. r²SCAN at 500 eV (PAW, Γ point, dipole correction) then relaxed it for up to 12 steps, towards 0.12 eV/Å. Atoms tagged 0 stayed where the potentials put them, and those tagged 2 moved as one body. The undoped stacks' and crystalline oxides' values were calculated beforehand in the DFT code, with the same PAW files. A threshold shift is the vacuum step of a blank, which is the same stack with a layer of HfO₂, less this stack's.", "check_against_measurements": "This method missed its check: for six elements, differences between mean shifts were 0.32 V off, where 0.25 was allowed and predicting no change gives 0.44. That supports a large change's direction, and not its size. The other quantities are unchecked. No measured shift was compared for Ag. No measured shift was compared for Ge.", "limits": "There is no silicon channel, gate metal or fixed charge, and the layer was put at the interface by hand. The potentials have no explicit long-range electrostatics. PET-MAD's energies favour large dipoles more than r²SCAN's do, so it probably exaggerates differences between layers. The slab's free faces can set its gap. The melt's height is fixed by an assumed volume for each oxide, which the added thickness mostly repeats.", "note": "This is one small glass. Its step scatters from glass to glass by 0.6 to 1.2 V, depending on the layer, so only the mean of many is a prediction. A state's shares are as the DFT code divides it among the atoms, and another division would give other shares.", "zero_of_the_shifts": "The blank only adds HfO₂ to HfO₂, which should shift nothing, yet its vacuum step lies 0.26 ± 0.05 V from that of the stack with no layer, for an unknown cause. So the zero of these shifts is unsure by about that much, and those from the blank were mostly more negative than the measured ones.", "threshold_shift_of_all_cells_V": {"mean": -0.768, "standard_error": 0.079, "cells": 123, "mean_from_the_stack_with_no_layer": -0.512}, "r2SCAN": {"vacuum_step_hafnia_less_silica_eV": -1.0, "slab_gap_eV": 2.725, "highest_filled_state_shares": {"O": 0.48, "Si": 0.03, "Hf": 0.0, "Ge": 0.0, "Ag": 0.49}, "lowest_empty_state_shares": {"O": 0.43, "Si": 0.0, "Hf": 0.51, "Ge": 0.03, "Ag": 0.03}, "threshold_shift_V": -0.696, "largest_force_left_eV_per_angstrom": 0.221, "dopants": {"Ag": {"effective_coordination_number": 3.51, "oxygen_bond_angstrom": 2.35, "share_of_its_oxygens_on_Si": 0.53, "share_of_its_oxygens_on_Hf": 0.53}, "Ge": {"effective_coordination_number": 4.35, "oxygen_bond_angstrom": 1.797, "share_of_its_oxygens_on_Si": 0.11, "share_of_its_oxygens_on_Hf": 0.94}}, "Si_O_Si_bridges": 44, "oxygens_on_one_Si": 8, "O_O_bonds": 0}, "structure_from_the_learned_potentials": {"cell_angstrom": [10.5, 10.5, 29.0], "elements": "O O O O O Si Si O O O O O O O Si O O Si O O O Si Si Si Si O O Si O O O Si O Si O O O O O O O Si O O O Si O Si O O Si Si O O Si O Si O O Si Si O O O Si O Si O O Si O Si O O O O Hf Hf O Hf Hf O O O O O O O O Hf O O Hf Hf O Hf O Hf Hf O O O Hf O Hf Hf O Hf O Hf O O O O Hf O Hf Hf O Hf O Hf O Hf O O O O O O O O O O O O O O O Hf Hf Hf O O O Ge Ag O O O Ag Ag O O O O Ge O Ge Ag O Ge", "tags": "000100001100000111100001011101001111100100100110101111101101001110011110211212212211111222212122211111211222112122121222111211122212112221212112111111111111111111", "positions_angstrom": [[8.595, 2.858, 5.302], [7.49, 2.323, 7.612], [4.572, 2.184, 7.896], [4.968, 6.414, 11.769], [8.938, 7.068, 8.553], [7.246, 3.088, 6.203], [4.482, 1.883, 6.307], [7.182, 4.684, 6.485], [8.063, 3.081, 11.711], [4.423, 0.2, 9.778], [0.291, 10.341, 7.966], [3.583, 8.041, 5.85], [9.866, 8.601, 6.26], [5.073, 6.066, 6.414], [10.054, 2.414, 5.904], [10.222, 4.817, 11.675], [2.19, 6.123, 11.947], [4.453, 1.828, 9.553], [3.121, 2.374, 10.215], [5.875, 2.416, 5.623], [7.478, 7.368, 6.451], [3.532, 6.531, 6.454], [8.811, 2.454, 8.534], [5.492, 7.853, 11.181], [6.568, 6.095, 6.988], [9.042, 3.748, 9.438], [0.822, 9.971, 12.578], [4.52, 3.449, 13.73], [2.935, 6.519, 7.974], [3.493, 5.042, 10.006], [10.207, 0.818, 5.566], [3.209, 9.513, 6.437], [3.72, 4.351, 12.692], [8.26, 8.713, 14.939], [7.085, 7.595, 15.282], [9.744, 8.197, 15.044], [8.976, 1.148, 9.435], [2.65, 5.409, 5.64], [6.499, 6.269, 8.609], [5.828, 2.341, 10.364], [4.184, 0.282, 6.062], [2.167, 3.931, 6.181], [0.984, 5.743, 9.638], [8.343, 9.506, 8.079], [10.048, 2.59, 7.514], [7.683, 6.736, 9.615], [5.913, 3.153, 12.986], [9.527, 10.202, 8.976], [7.991, 5.628, 10.739], [0.786, 3.398, 5.478], [3.632, 5.488, 11.568], [0.686, 9.081, 11.302], [9.952, 9.48, 10.294], [4.396, 8.17, 10.052], [0.742, 6.05, 11.234], [2.064, 4.099, 7.815], [3.469, 9.404, 9.608], [2.064, 9.248, 10.387], [1.741, 9.798, 5.842], [8.853, 4.282, 10.952], [8.673, 8.107, 7.284], [3.147, 9.31, 8.04], [0.172, 7.517, 11.518], [5.521, 8.921, 12.388], [6.389, 9.966, 13.268], [3.262, 2.797, 5.776], [2.335, 5.307, 8.886], [6.983, 7.893, 10.511], [6.62, 0.806, 12.398], [6.606, 2.311, 11.802], [7.913, 9.443, 13.559], [0.245, 10.005, 6.376], [3.948, 2.726, 23.632], [10.368, 6.261, 20.124], [2.548, 10.485, 15.537], [1.506, 2.725, 23.692], [7.418, 0.852, 19.972], [2.655, 4.474, 23.267], [9.155, 7.974, 21.678], [10.419, 6.755, 16.196], [0.067, 6.224, 22.168], [9.196, 9.73, 23.628], [0.642, 5.675, 17.857], [6.615, 0.879, 18.114], [9.577, 3.536, 17.423], [8.116, 9.455, 19.792], [6.889, 8.236, 18.061], [9.195, 2.729, 23.63], [6.754, 2.727, 23.685], [2.654, 0.974, 23.266], [6.435, 0.977, 21.867], [4.18, 2.058, 17.145], [7.901, 4.476, 23.259], [9.792, 4.466, 19.254], [1.506, 9.723, 23.691], [0.069, 2.726, 22.162], [9.158, 0.983, 21.674], [6.268, 4.384, 19.283], [0.737, 1.011, 19.169], [1.079, 1.553, 17.358], [5.876, 6.306, 20.072], [7.964, 9.766, 16.256], [2.654, 7.973, 23.268], [4.642, 5.04, 18.02], [2.307, 1.998, 15.889], [5.317, 6.227, 22.158], [6.431, 4.477, 21.868], [7.902, 7.976, 23.26], [1.418, 8.639, 17.418], [4.487, 0.952, 18.924], [3.907, 0.977, 21.68], [3.94, 7.733, 16.352], [6.755, 6.227, 23.683], [3.948, 9.729, 23.637], [5.76, 8.761, 16.337], [3.906, 7.98, 21.681], [7.553, 7.41, 19.833], [7.904, 0.977, 23.258], [1.183, 0.976, 21.876], [0.07, 9.724, 22.161], [8.025, 5.542, 19.096], [7.961, 2.194, 17.294], [0.201, 2.79, 19.998], [5.317, 2.726, 22.159], [2.646, 0.689, 19.332], [5.425, 2.603, 19.961], [7.979, 2.897, 19.395], [1.181, 4.477, 21.881], [1.508, 6.224, 23.698], [3.95, 6.227, 23.634], [4.334, 9.852, 17.538], [6.756, 9.727, 23.686], [9.514, 7.936, 18.05], [2.616, 6.894, 19.049], [9.152, 4.482, 21.675], [3.904, 4.48, 21.678], [9.196, 6.226, 23.639], [0.401, 9.631, 19.998], [1.183, 7.971, 21.879], [0.871, 7.798, 19.259], [5.316, 9.727, 22.162], [2.704, 5.95, 17.246], [5.677, 9.975, 14.754], [6.433, 7.978, 21.869], [5.594, 10.148, 20.084], [2.861, 9.224, 16.642], [2.268, 0.968, 12.835], [1.706, 6.533, 15.626], [2.849, 4.05, 16.516], [8.435, 2.501, 15.384], [4.381, 8.173, 19.372], [1.42, 1.798, 9.106], [3.577, 2.239, 14.195], [6.474, 3.585, 17.349], [9.455, 5.237, 15.279], [5.095, 4.215, 15.099], [9.838, 3.546, 15.588], [0.783, 2.925, 14.943], [8.494, 9.412, 17.96], [7.134, 5.264, 14.778], [9.147, 0.62, 18.296], [4.676, 3.731, 16.778]]}, "structure_after_r2SCAN": {"cell_angstrom": [10.5, 10.5, 29.0], "elements": "O O O O O Si Si O O O O O O O Si O O Si O O O Si Si Si Si O O Si O O O Si O Si O O O O O O O Si O O O Si O Si O O Si Si O O Si O Si O O Si Si O O O Si O Si O O Si O Si O O O O Hf Hf O Hf Hf O O O O O O O O Hf O O Hf Hf O Hf O Hf Hf O O O Hf O Hf Hf O Hf O Hf O O O O Hf O Hf Hf O Hf O Hf O Hf O O O O O O O O O O O O O O O Hf Hf Hf O O O Ge Ag O O O Ag Ag O O O O Ge O Ge Ag O Ge", "tags": "000100001100000111100001011101001111100100100110101111101101001110011110211212212211111222212122211111211222112122121222111211122212112221212112111111111111111111", "positions_angstrom": [[8.595, 2.858, 5.302], [7.49, 2.323, 7.612], [4.572, 2.184, 7.896], [4.977, 6.381, 11.734], [8.938, 7.068, 8.553], [7.246, 3.088, 6.203], [4.482, 1.883, 6.307], [7.182, 4.684, 6.485], [8.139, 3.058, 11.657], [4.411, 0.176, 9.779], [0.291, 10.341, 7.966], [3.583, 8.041, 5.85], [9.866, 8.601, 6.26], [5.073, 6.066, 6.414], [10.054, 2.414, 5.904], [10.262, 4.823, 11.652], [2.232, 6.08, 11.942], [4.498, 1.79, 9.53], [3.16, 2.373, 10.192], [5.875, 2.416, 5.623], [7.478, 7.368, 6.451], [3.532, 6.531, 6.454], [8.811, 2.454, 8.534], [5.49, 7.819, 11.14], [6.568, 6.095, 6.988], [9.064, 3.767, 9.405], [0.837, 10.117, 12.484], [4.53, 3.254, 13.556], [2.935, 6.519, 7.974], [3.5, 5.005, 9.973], [10.207, 0.818, 5.566], [3.209, 9.513, 6.437], [3.749, 4.211, 12.552], [8.324, 8.238, 14.486], [7.023, 7.281, 14.813], [9.724, 7.515, 14.482], [8.985, 1.15, 9.44], [2.65, 5.409, 5.64], [6.499, 6.269, 8.609], [5.883, 2.29, 10.306], [4.184, 0.282, 6.062], [2.167, 3.931, 6.181], [0.999, 5.779, 9.64], [8.343, 9.506, 8.079], [10.048, 2.59, 7.514], [7.692, 6.726, 9.609], [5.985, 3.065, 12.892], [9.527, 10.202, 8.976], [8.015, 5.62, 10.73], [0.786, 3.398, 5.478], [3.659, 5.436, 11.536], [0.701, 9.1, 11.296], [9.97, 9.435, 10.261], [4.431, 8.12, 9.973], [0.779, 6.069, 11.244], [2.064, 4.099, 7.815], [3.482, 9.356, 9.6], [2.09, 9.161, 10.38], [1.741, 9.798, 5.842], [8.898, 4.289, 10.926], [8.673, 8.107, 7.284], [3.147, 9.31, 8.04], [0.237, 7.535, 11.576], [5.47, 8.952, 12.28], [6.532, 9.872, 13.098], [3.262, 2.797, 5.776], [2.335, 5.307, 8.886], [6.996, 7.875, 10.509], [6.815, 0.727, 12.262], [6.711, 2.24, 11.722], [7.997, 9.137, 13.202], [0.245, 10.005, 6.376], [4.12, 2.081, 23.165], [10.553, 5.616, 19.646], [2.703, 9.874, 15.024], [1.678, 2.08, 23.225], [7.524, 0.232, 19.474], [2.828, 3.83, 22.8], [9.328, 7.329, 21.211], [10.615, 6.217, 15.675], [0.239, 5.579, 21.701], [9.368, 9.084, 23.161], [0.767, 5.105, 17.341], [6.706, 0.125, 17.585], [9.691, 2.877, 16.939], [8.256, 8.826, 19.376], [7.053, 7.642, 17.616], [9.368, 2.084, 23.163], [6.926, 2.082, 23.218], [2.827, 0.329, 22.798], [6.608, 0.332, 21.4], [4.272, 1.39, 16.753], [8.074, 3.831, 22.792], [9.961, 3.854, 18.725], [1.678, 9.078, 23.224], [0.241, 2.081, 21.695], [9.33, 0.338, 21.207], [6.44, 3.732, 18.843], [0.823, 0.41, 18.7], [1.163, 0.822, 16.869], [6.078, 5.669, 19.62], [8.241, 9.235, 15.861], [2.827, 7.328, 22.801], [4.754, 4.35, 17.744], [2.392, 1.35, 15.41], [5.489, 5.582, 21.691], [6.603, 3.832, 21.401], [8.074, 7.33, 22.793], [1.497, 7.935, 16.819], [4.543, 0.338, 18.56], [4.08, 0.332, 21.213], [4.178, 7.259, 15.818], [6.927, 5.582, 23.216], [4.12, 9.084, 23.17], [5.915, 8.517, 16.054], [4.079, 7.336, 21.214], [7.731, 6.776, 19.348], [8.077, 0.332, 22.79], [1.356, 0.33, 21.409], [0.243, 9.079, 21.694], [8.189, 4.894, 18.599], [8.045, 1.523, 16.77], [0.334, 2.2, 19.524], [5.49, 2.081, 21.692], [2.713, 0.193, 18.971], [5.614, 1.925, 19.521], [8.09, 2.23, 18.885], [1.354, 3.832, 21.414], [1.68, 5.579, 23.231], [4.123, 5.582, 23.167], [4.282, 9.259, 17.206], [6.928, 9.082, 23.219], [9.651, 7.309, 17.598], [2.766, 6.302, 18.513], [9.325, 3.837, 21.208], [4.076, 3.835, 21.211], [9.368, 5.581, 23.172], [0.573, 8.988, 19.502], [1.356, 7.326, 21.412], [1.01, 7.159, 18.744], [5.489, 9.082, 21.695], [2.853, 5.309, 16.741], [5.948, 9.921, 14.626], [6.605, 7.332, 21.402], [5.712, 9.502, 19.624], [2.972, 8.582, 16.104], [2.058, 1.262, 11.829], [1.898, 5.877, 15.102], [2.849, 3.35, 16.312], [8.535, 1.916, 14.892], [4.577, 7.472, 18.906], [1.441, 1.791, 9.018], [3.706, 1.938, 13.896], [6.56, 2.902, 16.896], [9.562, 4.67, 14.888], [4.98, 4.008, 14.968], [9.934, 2.966, 15.12], [0.89, 2.35, 14.482], [8.671, 8.802, 17.557], [7.175, 4.944, 14.596], [9.244, 0.02, 17.909], [4.716, 3.078, 16.486]]}, "run_times": ["melt and quench of 2 cells with the learned potential PET-MAD, 64 runs (162 atoms): 2,078 to 6,622 s each on 4 vCPUs (AMD EPYC, Intel Xeon).", "r²SCAN relaxation, 127 runs (162 atoms): 109 to 910 s each on 16 vCPUs (AMD EPYC, Intel Xeon).", "HSE06 single point, 3 runs (162 atoms): 580 to 706 s each on 16 vCPUs (AMD EPYC)."]}